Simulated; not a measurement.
{"formula": "EuTiV2O8", "space_group": "C2", "property": "orbital make-up of the electronic states", "method": {"name": "r²SCAN, with Löwdin's projections of the states", "program": "our DFT code", "known_error": "In our tests on 61 crystals, our DFT code and VASP agreed within 0.05 eV on a centre and 1 point on a share nine times in ten, but another choice of orbitals often changes a share by 10 to 60% of itself, and typically moves a centre by 0.1 eV, or by 0.3 for an early metal's d and 0.7 for a metal's p."}, "notes": ["Our DFT code projects the states on free atoms' orbitals, made orthogonal by Löwdin's method, and our own script averages over energy, so counts and shares are approximate.", "A shell's centre is the mean energy of the middle 80% of its filled states, over all its element's atoms, and its marks are the means around their 10% and 90% points. Its count includes its share of the bonds, so a formally empty shell has one too.", "What a shell has below the lowest energy that is counted, as in the 2s bands of N, O and F, is left out, so its count can be short.", "Energies are from the Fermi level, and states are counted down to −12 eV. A shell may have gaps between its marks, so its centre is a mean and needn't be a level. Weight in a distant band can pull a mark far out, and the centre too.", "Densities of states are of both spins, and are converged to about 5%, except beside narrow peaks and in dips. Those at the Fermi level are averaged over about 0.1 eV, so beside a steep edge they take in its tail.", "The rest of the states lies in shells that aren't named, such as most elements' outer s, or in no orbital, as between the atoms. Most metals' empty p shells aren't projected on, so their neighbours' counts and shares take in part of that weight.", "The d shell of Eu is wide enough to take in part of the neighbours' states, so its weight in the filled states and at the Fermi level can be too high.", "These states are calculated without spin–orbit coupling, which would split Eu 4f.", "The remaining notes are on the crystal's structure and ground state.", "r²SCAN puts Eu's filled 4f levels too high, which narrows the gap of a compound of divalent Eu or closes it, and its volume can be 5% too small.", "Without a U, r²SCAN can turn an insulating oxide or halide with moments into a metal.", "r²SCAN can choose the wrong magnetic order in a metal."], "caution": "The crystal's structure or ground state is in some doubt; see the notes after the results.", "values": {"filled_shells": {"Eu 5d": {"electrons_per_atom": 0.8, "centre_eV": -5.55, "lower_mark_eV": -6.8, "upper_mark_eV": -4.0}, "Eu 4f": {"electrons_per_atom": 6.6, "centre_eV": -0.37, "lower_mark_eV": -0.6, "upper_mark_eV": -0.1}, "Ti 3d": {"electrons_per_atom": 1.9, "centre_eV": -6.13, "lower_mark_eV": -7.1, "upper_mark_eV": -2.9}, "V 3d": {"electrons_per_atom": 2.9, "centre_eV": -6.06, "lower_mark_eV": -7.1, "upper_mark_eV": -4.4}, "O 2p": {"electrons_per_atom": 4.8, "centre_eV": -5.15, "lower_mark_eV": -6.9, "upper_mark_eV": -3.6}}, "states_at_the_fermi_level_per_eV_per_atom": 0.52, "mean_states_per_eV_per_atom_in_ranges_from_the_fermi_level": {"−1.5 to 0 eV": 0.38, "−0.3 to 0 eV": 0.53, "0 to 0.3 eV": 0.45, "0 to 1.5 eV": 0.63}, "shares_at_the_fermi_level_percent": {"Eu 4f": 71, "Ti 3d": 12, "V 3d": 11, "O 2p": 4, "the rest": 1}, "states_at_the_fermi_level_per_eV_per_atom_of_its_element": {"Eu 5d": 0.018, "Eu 4f": 4.43, "Ti 3d": 0.72, "V 3d": 0.35, "O 2p": 0.033}}, "structure": {"cell": {"a": 8.488, "b": 5.64, "c": 7.004, "beta": 91.41}, "sites": [["Eu", "2a", 0, 0, 0], ["Ti", "2b", 0, 0.987, 0.5], ["V", "4c", 0.1337, 0.4876, 0.2774], ["O", "4c", -0.0192, 0.23, 0.7013], ["O", "4c", 0.024, 0.7515, 0.294], ["O", "4c", 0.2123, 0.4772, 0.0633], ["O", "4c", 0.2245, 0.9865, 0.5492]], "relaxed_in": "r²SCAN", "starting_structure": "a calculated one from the Open Quantum Materials Database"}, "ground_state": {"method": "r²SCAN", "program": "our DFT code", "energy_above_hull_meV_per_atom": 23, "magnetic_order": "ferromagnetic", "kind_of_order_is_decided_in_this_method": false}, "notes_on_the_results": {"notes": ["Within 1.5 eV of the Fermi level the density of states, per eV and atom and averaged over about 0.1 eV, is highest (1.60) at −0.35 eV. It stays above half of that from −0.53 to −0.23 eV. Unaveraged, it is under 0.002, as in a gap or a very light band, from about −3.11 to −0.61 eV.", "The remaining notes are on the crystal's structure and ground state.", "The crystal's relaxation moved far from the starting structure.", "The magnetic order is undecided, since the lowest states are too close to rank with confidence."]}, "run_times": {"this_property": ["Our DFT code, r²SCAN single point with density of states (12 atoms, 320 k-points, 1,960-point k-mesh for the density of states, spin-polarised): 3.7 min on 16 vCPUs (Intel Xeon)."]}}